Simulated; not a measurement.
{"formula": "Ba2ZnAl2", "space_group": "Immm", "property": "magnetic moments under pressure", "method": {"name": "r²SCAN, from cells of slightly less and more volume with the shape and atoms relaxed, at 0 K", "program": "dft", "known_error": "In our tests of r²SCAN on three strongly magnetic metals, the net moment's fall with pressure was within 12% of the measured one in two of them, but three times too small in YFe₂, and in 29 crystals whose d ln m/d ln V was 1 or more, another meta-GGA found no magnetic order in half, and typically differed by a factor of two in the rest."}, "caution": "Some of these results are doubtful; see the notes after them.", "structure": {"cell": {"a": 4.341, "b": 7.146, "c": 10.434}, "sites": [["Ba", "4i", 0, 0, 0.3218], ["Zn", "2b", 0, 0.5, 0.5], ["Al", "4g", 0, 0.1877, 0]], "relaxed_in": "r²SCAN", "starting_structure": "a calculated one from the Alexandria database"}, "values": {"log_moment_slope_with_log_volume": -0.6, "hydrostatic_bulk_modulus_GPa": 27.3}, "ground_state": {"method": "r²SCAN", "program": "dft", "energy_above_hull_meV_per_atom": 61, "magnetic_order": "ferromagnetic", "kind_of_order_is_decided_in_this_method": false}, "notes_on_the_results": {"notes": ["With 2% less and more volume (steps of 0.02 in ln V), and the shape and atoms relaxed, in the same magnetic order, the pressure changes by +0.56 and −0.53 GPa, which is a bulk modulus of 27.3 GPa. Each 1% of volume changes a by 0.22%, b by 0.45% and c by 0.34%.", "The integral of the spin density's size, which is 0.19 μB per atom, changes by +1.11% when squeezed and by −1.29% when stretched, so d ln m/d ln V is −0.60. The net moment changes by +0.010 and −0.011 μB per formula unit.", "In this method a strain lowers the structure's energy, so it is mechanically unstable, and these results are for it with its symmetry kept.", "The remaining notes are on the crystal's structure and ground state.", "The magnetic order is undecided, since a rougher run with opposed spins, which are slight within the atomic spheres, ended near or below parallel spins and wasn't followed up. DFT often gives a metal weak moments that the real one lacks, so this one's may not be real."]}, "run_times": {"this_property": ["r²SCAN relaxation in a fixed cell, 8 runs (5 atoms, 576 k-points, spin-polarised): from 12 s (3 steps) to 32 s (2 steps) on 16 vCPUs, summing to 2.5 min."]}}